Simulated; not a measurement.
{"formula": "Rb2NaAl6F21", "space_group": "C2", "property": "orbital make-up of the electronic states", "method": {"name": "r²SCAN, with Löwdin's projections of the states", "program": "our DFT code", "known_error": "In our tests on 61 crystals, our DFT code and VASP agreed within 0.05 eV on a centre and 1 point on a share nine times in ten, but another choice of orbitals often changes a share by 10 to 60% of itself, and typically moves a centre by 0.1 eV, or by 0.3 for an early metal's d and 0.7 for a metal's p."}, "notes": ["Our DFT code projects the states on free atoms' orbitals, made orthogonal by Löwdin's method, and our own script averages over energy, so counts and shares are approximate.", "A shell's centre is the mean energy of the middle 80% of its filled states, over all its element's atoms, and its marks are the means around their 10% and 90% points. Its count includes its share of the bonds, so a formally empty shell has one too.", "What a shell has below the lowest energy that is counted, as in the 2s bands of N, O and F, is left out, so its count can be short.", "Energies are from the valence-band top, and states are counted down to −12 eV, or −17 for Rb 4p. A shell may have gaps between its marks, so its centre is a mean and needn't be a level. Weight in a distant band can pull a mark far out, and the centre too.", "The shares of the highest filled and the lowest empty state are means over any states that are degenerate with them. Those within 0.3 eV can differ, since a flatter band nearby can outweigh that state.", "These states are calculated without spin–orbit coupling, which would split Rb 4p.", "The remaining notes are on the crystal's structure and ground state.", "The gap of a halide in r²SCAN is typically 25 to 35% too narrow, by our tests."], "caution": "Some of these results are doubtful; see the notes after them.", "values": {"filled_shells": {"Rb 4p": {"electrons_per_atom": 6.0, "centre_eV": -6.42, "lower_mark_eV": -6.5, "upper_mark_eV": -6.3}, "Al 3p": {"electrons_per_atom": 0.5, "centre_eV": -3.68, "lower_mark_eV": -5.3, "upper_mark_eV": -1.7}, "F 2p": {"electrons_per_atom": 5.7, "centre_eV": -1.95, "lower_mark_eV": -4.5, "upper_mark_eV": -0.2}}, "shares_within_0.3_eV_of_the_valence_band_top_percent": {"F 2p": 99, "the rest": 1}, "shares_within_0.3_eV_of_the_conduction_band_bottom_percent": {"Al 3p": 3, "F 2p": 1, "the rest": 95}, "shares_of_the_highest_filled_state_percent": {"F 2p": 99}, "shares_of_the_lowest_empty_state_percent": {"Al 3p": 1, "the rest": 98}}, "structure": {"cell": {"a": 12.044, "b": 6.975, "c": 10.149, "beta": 113.2}, "sites": [["Rb", "4c", 0.1368, 0, 0.9067], ["Na", "2a", 0, 0.4787, 0], ["Al", "4c", 0.0635, 0.4651, 0.6909], ["Al", "4c", 0.1867, 0.2154, 0.31], ["Al", "4c", 0.1867, 0.716, 0.307], ["F", "2b", 0, 0.5127, 0.5], ["F", "4c", 0.0347, 0.6489, 0.2861], ["F", "4c", 0.0526, 0.2839, 0.3397], ["F", "4c", 0.1075, 0.2239, 0.1252], ["F", "4c", 0.1231, 0.4222, 0.8757], ["F", "4c", 0.1402, 0.717, 0.12], ["F", "4c", 0.1454, 0.9647, 0.3118], ["F", "4c", 0.1603, 0.2833, 0.6641], ["F", "4c", 0.1754, 0.6495, 0.712], ["F", "4c", 0.2308, 0.4656, 0.3133], ["F", "4c", 0.2305, 0.7045, 0.4989]], "relaxed_in": "r²SCAN", "starting_structure": "a measured one from the Crystallography Open Database"}, "ground_state": {"method": "r²SCAN", "program": "our DFT code", "energy_above_hull_meV_per_atom": 1, "magnetic_order": "none"}, "notes_on_the_results": {"notes": ["The highest energy at which Rb 4p holds most of the states is −6.36 eV, with no empty range between that and the next filled states.", "The rest of the states lies in shells that aren't named, such as most elements' outer s, or in no orbital, as between the atoms. At the conduction-band bottom it is so large that the named shells are a poor description. Most metals' empty p shells aren't projected on, so their neighbours' counts and shares take in part of that weight."]}, "run_times": {"this_property": ["Our DFT code, r²SCAN single point with density of states (30 atoms, 75 k-points, 600-point k-mesh for the density of states): 1.7 min on 16 vCPUs (AMD EPYC)."]}}